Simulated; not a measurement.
{"formula": "Ba2HgThS5", "space_group": "Cmc2_1", "property": "orbital make-up of the electronic states", "method": {"name": "r²SCAN+rVV10, with Löwdin's projections of the states", "program": "our DFT code", "known_error": "In our tests on 61 crystals, our DFT code and VASP agreed within 0.05 eV on a centre and 1 point on a share nine times in ten, but another choice of orbitals often changes a share by 10 to 60% of itself, and typically moves a centre by 0.1 eV, or by 0.3 for an early metal's d and 0.7 for a metal's p."}, "notes": ["Our DFT code projects the states on free atoms' orbitals, made orthogonal by Löwdin's method, and our own script averages over energy, so counts and shares are approximate.", "A shell's centre is the mean energy of the middle 80% of its filled states, over all its element's atoms, and its marks are the means around their 10% and 90% points. Its count includes its share of the bonds, so a formally empty shell has one too.", "Energies are from the valence-band top, and states are counted down to −12 eV, or −17 for Ba 5p, Hg 5d, Th 6d and S 3p. A shell may have gaps between its marks, so its centre is a mean and needn't be a level. Weight in a distant band can pull a mark far out, and the centre too.", "The shares of the highest filled and the lowest empty state are means over any states that are degenerate with them. Those within 0.3 eV can differ, since a flatter band nearby can outweigh that state.", "In reality the 5f states of Th are much changed by spin–orbit coupling and by correlation, which are left out, so their figures are only a rough guide.", "The rest of the states lies in shells that aren't named, such as most elements' outer s, or in no orbital, as between the atoms. Most metals' empty p shells aren't projected on, so their neighbours' counts and shares take in part of that weight.", "The empty d shell of Ba is projected on for the shares, and not for the counts.", "The d shells of Ba and Th are wide enough to take in part of the neighbours' states, so their weight in the filled states can be too high.", "The f shell of Th is empty in the free atom, so its count is mixed in from other states, and its weight in the filled states depends much on the projection.", "r²SCAN puts the empty f levels of Th too low, so their share of the lowest empty states can be too high.", "The remaining notes are on the crystal's structure and ground state.", "The gap in r²SCAN+rVV10 is typically 20 to 30% too narrow, by our tests."], "values": {"filled_shells": {"Ba 5p": {"electrons_per_atom": 6.0, "centre_eV": -12.0, "lower_mark_eV": -12.7, "upper_mark_eV": -10.9}, "Hg 5d": {"electrons_per_atom": 9.9, "centre_eV": -6.25, "lower_mark_eV": -6.7, "upper_mark_eV": -5.1}, "Th 6d": {"electrons_per_atom": 2.3, "centre_eV": null, "lower_mark_eV": null, "upper_mark_eV": -1.4}, "Th 5f": {"electrons_per_atom": 0.7, "centre_eV": -1.39, "lower_mark_eV": -4.4, "upper_mark_eV": -0.7}, "S 3p": {"electrons_per_atom": 5.0, "centre_eV": -1.74, "lower_mark_eV": -3.6, "upper_mark_eV": -0.7}}, "shares_within_0.3_eV_of_the_valence_band_top_percent": {"S 3p": 82, "Hg 5d": 7, "Ba 5d": 4, "Th 6d": 2, "Th 5f": 2, "the rest": 3}, "shares_within_0.3_eV_of_the_conduction_band_bottom_percent": {"Th 6d": 40, "Ba 5d": 24, "S 3p": 12, "Th 5f": 3, "the rest": 20}, "shares_of_the_highest_filled_state_percent": {"S 3p": 83, "Hg 5d": 8, "Ba 5d": 4, "Th 5f": 2, "Th 6d": 1, "the rest": 2}, "shares_of_the_lowest_empty_state_percent": {"Th 6d": 43, "Ba 5d": 31, "S 3p": 9, "Th 5f": 1, "the rest": 16}}, "structure": {"cell": {"a": 4.217, "b": 18.129, "c": 12.847}, "sites": [["Ba", "4a", 0, 0.1109, 0], ["Ba", "4a", 0, 0.1254, 0.3747], ["Hg", "4a", 0, 0.4674, 0.2326], ["Th", "4a", 0, 0.2062, 0.6766], ["S", "4a", 0, 0.0531, 0.6266], ["S", "4a", 0, 0.2894, 0.0333], ["S", "4a", 0, 0.3055, 0.3209], ["S", "4a", 0, 0.3558, 0.6836], ["S", "4a", 0, 0.4969, 0.9155]], "relaxed_in": "r²SCAN+rVV10", "starting_structure": "a calculated one from the Alexandria database"}, "ground_state": {"method": "r²SCAN+rVV10", "program": "our DFT code", "energy_above_hull_meV_per_atom": 20, "magnetic_order": "none"}, "notes_on_the_results": {"notes": ["Part of Th 6d lies far down, among the s bands, which pull its lower mark down to −11.8 eV, and can pull its centre too, which comes out at −3.76 eV, so neither is given as a value.", "The highest energy at which Ba 5p holds most of the states is −11.72 eV, with no empty range between that and the next filled states.", "These states are calculated without spin–orbit coupling, which would split Ba 5p, Hg 5d, Th 5f and Th 6d."]}, "run_times": {"this_property": ["Our DFT code, r²SCAN+rVV10 single point with density of states, 2 runs (18 atoms, 108 k-points, 980-point k-mesh for the density of states): 87 s to 2.4 min each on 16 vCPUs.", "Of these, the runs added for the analysis of the shells (methods run: r²SCAN+rVV10) used 38 vCPU-minutes.", "Of these, the runs added for the analysis of the band edges (methods run: r²SCAN+rVV10) used 23 vCPU-minutes.", "A calculation may also rest on runs that weren't added for it."]}}